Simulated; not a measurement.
{"formula": "LiAgMn2Br6", "space_group": "R3", "property": "refractive index and optical absorption", "method": {"name": "r²SCAN+U+rVV10 by independent particles, moved to HSE06's gap, without excitons, local fields, phonons or spin–orbit coupling", "program": "dft", "known_error": "We have no test on magnets, and in our tests on 54 other crystals with direct gaps over 1.2 eV, it missed the refractive index measured below the gap by 3% on average."}, "notes": ["In a magnet one shift for all transitions is crude, and those within an ion's own shell, which colour many such crystals, are missing.", "The onsets share the error of HSE06's gap. We have no test on such salts of divalent manganese, and in our tests on ten ionic halides without moments, to which it gave 4 to 6 eV, HSE06 was 1.1 to 2.6 eV narrower than the measured band gap.", "The remaining notes are on the crystal's structure and ground state.", "In our tests on five chlorides and bromides, the gap in r²SCAN with a U was up to 1.5 eV too narrow.", "r²SCAN+U+rVV10 can choose the wrong magnetic order, or give one to a crystal that really has none."], "values": {"refractive_index_at_long_wavelengths": 1.99, "electronic_permittivity": 3.95, "refractive_index_at_589_nm": 2.04, "birefringence_at_long_wavelengths": 0.007, "birefringence_at_589_nm": 0.006, "abbe_number": 26, "onset_of_direct_absorption_at_1_per_μm_eV": 4.41, "onset_above_band_gap_eV": 0.33, "onset_of_direct_absorption_at_10_per_μm_eV": 4.72, "direct_absorption_at_589_nm_per_μm": 0, "efficiency_of_an_ideal_solar_cell_0.5_μm_thick_by_direct_absorption_percent": 0.0}, "structure": {"cell": {"a": 6.838, "c": 18.537}, "sites": [["Li", "3a", 0, 0, 0], ["Ag", "3a", 0, 0, 0.4888], ["Mn", "3a", 0, 0, 0.1913], ["Mn", "3a", 0, 0, 0.6845], ["Br", "9b", 0.0148, 0.6742, 0.2652], ["Br", "9b", 0.0386, 0.3455, 0.763]], "relaxed_in": "r²SCAN+U+rVV10 (U = 1.7 eV on Mn)", "starting_structure": "a calculated one from the Alexandria database"}, "ground_state": {"method": "r²SCAN+U+rVV10", "program": "dft", "energy_above_hull_meV_per_atom": 38, "magnetic_order": "ferrimagnetic"}, "notes_on_the_results": {"notes": ["Every transition is moved up by 0.76 eV, which makes the least direct gap 4.16 eV, as in HSE06. The band gap in HSE06 is 4.08 eV, and without a phonon or the flip of a spin nothing is absorbed between the two.", "The transition across r²SCAN+U+rVV10's least direct gap, at Γ, is weak: its Kane energy 2|p|²/m is 0.77 eV, as a mean over polarisations (1.2 across c and 0.00 along c). That is summed over the 2 transitions within about 0.03 eV of the lowest. The first transition at that point whose mean Kane energy is 1 eV or more lies 0.68 eV higher.", "Some polarisation reaches 1 per μm at 4.36 eV, and at 4.47 eV all of them do, a spread of 0.10 eV. By axis, it is first reached at 4.36 eV across c and 4.47 eV along c.", "Up to 11 eV, the mean ε₂, smoothed by 0.1 eV, has peaks of 3.6 at 5.9 eV and 5.6 at 7.6 eV.", "The remaining notes are on the crystal's structure and ground state.", "Its opposed Mn moments are equal, as in an antiferromagnet, and it counts as ferrimagnetic only because no symmetry relates their sites."]}, "run_times": {"this_property": ["HSE06 single point with band energies (10 atoms, 25 k-points, bands at 4 k-points, spin-polarised): 50 s on 16 vCPUs (Intel Xeon).", "r²SCAN+U+rVV10 single point with independent-particle optics (10 atoms, 196 k-points, 103 bands, k·p interpolation between the k-points, spin-polarised): 65 s on 16 vCPUs (Intel Xeon).", "r²SCAN+U+rVV10 single point with independent-particle optics (10 atoms, 196 k-points, 1 k-point for the optics, 31 empty bands, spin-polarised): 33 s on 16 vCPUs (Intel Xeon).", "Together these used 39 vCPU-minutes."]}}